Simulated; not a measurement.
{"formula": "SrAu6Ge3", "space_group": "R3", "property": "plasma frequency and Fermi velocity", "method": {"name": "r²SCAN", "program": "The DFT code and BoltzTraP2 26.3.1", "known_error": "In our tests on 28 metals, its plasma frequencies missed the measured ones by 13% in the median and were mostly too high, most of all in the magnets Fe and FeSn, at 1.7 and 2.6 times the measured."}, "notes": ["BoltzTraP2 interpolated the bands from 1342 irreducible k-points. The sums over the Fermi surface are at 300 K, without spin–orbit coupling. The plasma frequency is Drude's, unscreened. All electrons are taken to have one mean free path λ, which isn't calculated. Correlations that make electrons heavier are left out."], "values": {"plasma_frequency_eV": 3.62, "rms_fermi_velocity_1e5_m_per_s": 5.03, "resistivity_times_mean_free_path_1e-16_ohm_m2": 20.1, "lowest_plasma_frequency_eV": 3.49, "highest_plasma_frequency_eV": 3.86, "resistivity_times_mean_free_path_along_best_axis_1e-16_ohm_m2": 18.7, "resistivity_times_mean_free_path_along_worst_axis_1e-16_ohm_m2": 20.9}, "structure": {"cell": {"a": 6.769, "c": 16.288}, "sites": [["Sr", "3a", 0, 0, 0], ["Au", "9b", 0.0107, 0.2592, 0.1731], ["Au", "9b", 0.1507, 0.3868, 0.3528], ["Ge", "3a", 0, 0, 0.2959], ["Ge", "3a", 0, 0, 0.5456], ["Ge", "3a", 0, 0, 0.8096]], "relaxed_in": "r²SCAN", "starting_structure": "a calculated one from the Alexandria database"}, "ground_state": {"method": "r²SCAN", "program": "dft", "energy_above_hull_meV_per_atom": 100, "magnetic_order": "none"}, "notes_on_the_results": {"notes": ["The plasma frequency is 3.49 eV in the ab plane and 3.86 along c, with a root mean square of 3.62. On their own k-mesh, these sums have 0.43 states per eV and atom at the Fermi level.", "The resistivity times λ is 20.9 × 10⁻¹⁶ Ω m² in the ab plane and 18.7 along c, with a harmonic mean of 20.1."]}, "run_times": {"this_property": ["r²SCAN single point with band energies, 8 runs (10 atoms, 6×6×6 k-mesh): from 11 s (bands at 60 k-points) to 88 s (bands at 320 k-points) on 16 vCPUs, summing to 6.0 min.", "BoltzTraP2, band interpolation and Boltzmann transport, 4 runs (10 atoms, 4 bands): from 5 s (60 irreducible k-points) to 10 s (1,342 irreducible k-points) on 4 vCPUs (Intel Xeon), summing to 27 s.", "Together these used 99 vCPU-minutes."]}}